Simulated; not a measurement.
{"material": "amorphous Ta₉₀Ti₁₀ oxide", "nominal_atomic_percent": {"O": 71.01, "Ta": 26.09, "Ti": 2.9}, "how_its_cells_were_made": "The learned potential PET-MAD-S 1.6 cooled 6 melts of about 100 atoms (starting temperature 3700 to 4500 K) at 81 to 99 K/ps, with its pressure corrected to DFT's, to 45% of their starting temperature, and then to 300 K in a few ps. VASP, in r²SCAN+rVV10 without spin, then relaxed each glass's atoms and volume at 0 K. Springs kept the hot anions from pairing. So fast a quench leaves more disorder than a real glass has, and the composition may really crystallise or unmix.", "cell": "Number 4 of 6. One cell's values scatter about the glass's.", "atoms_in_the_cell": {"O": 71, "Ta": 26, "Ti": 3}, "structure": {"method": "A learned potential's quench, last relaxed in r²SCAN+rVV10 by our DFT code.", "cubic_cell_side_angstrom": 11.038, "positions_angstrom": {"O": [[8.81, 10.98, 4.37], [0.22, 3.4, 2.95], [10.52, 6.72, 7.51], [1.97, 3.98, 1.12], [1.59, 7.78, 6.43], [10.68, 8.83, 1.83], [10.2, 4.82, 1.16], [5.53, 7.07, 9.82], [0.32, 7.6, 10.83], [5.64, 0.99, 9.26], [6.4, 6.29, 4.09], [1.74, 2.58, 5.26], [0.88, 3.75, 9.98], [9.38, 6.81, 2.87], [9.88, 2.46, 5.15], [1.19, 6.25, 2.36], [7.44, 5.75, 1.39], [2.82, 5.39, 5.76], [3.15, 3.79, 3.54], [8.25, 8.05, 6.85], [7.26, 2.33, 4.31], [2.84, 10.97, 9.5], [0.11, 5.55, 4.96], [3.03, 7.55, 0.55], [3.04, 3.41, 7.44], [3.73, 0.61, 1.36], [2.25, 8.95, 2.87], [5.15, 10.76, 7.04], [4.2, 4.83, 9.77], [9.09, 8.88, 9.19], [3.61, 6.48, 3.6], [7.35, 0.58, 1.73], [4.69, 8.34, 5.34], [6.84, 4.64, 10.22], [8.83, 6.84, 10.47], [5.11, 4.44, 5.13], [5.92, 10.71, 4.35], [4.92, 6.22, 7.09], [10.32, 10.35, 10.67], [7.43, 5.98, 8.09], [7.76, 3.25, 0.94], [3.24, 2.33, 9.86], [4.41, 5.31, 1.24], [10.91, 1.25, 8.9], [9.96, 1.64, 1.59], [0.46, 0.16, 5.51], [8.69, 4.46, 3.6], [10.54, 8.79, 5.34], [1.1, 1.5, 0.2], [2.01, 5.72, 8.35], [2.68, 10.13, 6.43], [0.99, 0.8, 2.84], [9.07, 10.56, 7.04], [4.45, 1.91, 5.89], [5.74, 7.9, 1.8], [5.74, 3.55, 7.93], [0.32, 4.08, 7.29], [7.14, 1.33, 6.65], [5.97, 3.75, 2.71], [4.84, 9.86, 10.81], [0.47, 9.94, 8.35], [3.38, 0.01, 4.05], [8.87, 2.69, 7.84], [5.24, 2.44, 0.36], [9.51, 4.97, 9.18], [8.34, 0.68, 9.85], [7.76, 8.57, 4.07], [1.7, 9.97, 0.63], [7.63, 4.28, 5.92], [9.67, 3.0, 10.59], [8.16, 8.62, 1.24]], "Ta": [[1.1, 0.0, 10.13], [8.48, 1.55, 0.51], [5.69, 5.43, 8.59], [2.65, 4.02, 9.14], [2.47, 10.79, 2.44], [4.37, 10.18, 5.5], [1.3, 8.01, 1.45], [1.12, 5.96, 6.7], [0.93, 9.59, 6.55], [0.29, 3.1, 0.92], [9.73, 8.55, 0.14], [5.85, 4.08, 0.88], [7.52, 7.39, 2.54], [4.27, 0.85, 10.53], [8.94, 7.03, 8.39], [7.29, 0.63, 3.63], [0.37, 1.71, 4.44], [4.7, 6.42, 5.12], [10.35, 5.23, 3.29], [5.58, 1.68, 7.47], [8.67, 4.9, 10.96], [8.8, 9.26, 5.53], [4.81, 8.07, 0.18], [2.9, 5.15, 2.34], [10.44, 3.25, 8.64], [3.43, 3.48, 5.51]], "Ti": [[9.51, 10.78, 8.76], [8.33, 2.69, 6.1], [6.92, 4.37, 4.17]]}}, "density": {"method": "The volume that VASP's r²SCAN+rVV10 gave after the learned potential's quench.", "known_error": "It was 4% from the measured density (root mean square) in 45 oxide glasses and dense films.", "g_per_cm3": 7.39}, "thermal_conductivity": {"method": "Calculated by the harmonic theory of Allen and Feldman, in r²SCAN+rVV10 without spin, by our plane-wave PAW DFT code. That relaxed the cell's atoms again at its volume, to 0.003 eV/Å, and found its force constants by perturbation theory, at 500 eV and Γ. They were interpolated to 4×4×4 wavevectors, with the long-ranged forces of the Born charges. A mode's diffusivity sums its couplings to the others by the heat flux, and we gave that sum's delta function a Gaussian's standard deviation of 1.1 meV, which is four spacings of the lower half of the modes. The modes have Bose–Einstein statistics, and the structure is frozen at every temperature. Anharmonicity, the long free paths of sound waves, any electrons' heat and a film's interfaces are left out.", "known_error": "It usually reads low, and it failed its check on films. For about 55 bulk oxide glasses at room temperature, it gave a median 0.8 of the measured value, and 0.65 to 1.1 for eight in ten. About a quarter of those were measured as diffusivities, which we multiplied by our own heat capacities. For 19 oxide and nitride films the median was 0.8 too, but that range was 0.5 to 1.6, and it predicted the changes between one laboratory's films no better than assuming none. In–Zn and In–Ga–Zn oxides read 0.45 to 0.75, and no oxide of Hf or Zr could be checked. Other temperatures are nearly unchecked, and the cold values can be much lower still, as Si₃N₄'s was at 100 K.", "at_300_k_w_per_m_k": 0.739, "along_x_y_and_z_at_300_k_w_per_m_k": [0.736, 0.711, 0.771], "by_temperature_w_per_m_k": {"100 K": 0.384, "150 K": 0.519, "200 K": 0.615, "250 K": 0.686, "300 K": 0.739, "400 K": 0.809, "500 K": 0.851, "600 K": 0.877}}, "dielectric_response": {"method": "Perturbation theory in r²SCAN+rVV10 by our DFT code, on a shifted 2×2×2 mesh, with the ions' part from the harmonic modes at Γ. One soft mode can dominate that part in a cell.", "known_error": "These weren't themselves checked against measurements. In 356 oxide cells both constants were a median 2% above those of a method in VASP, whose static constant erred by about 25% against measured oxides. That one was 1.6 to 1.8 times too high for five of nine films with much La or Zr, and only 0.4 to 0.6 of the four highest measured constants, those of Nb₂O₅, SrTa₂O₆, LaLuO₃ and a bismuth borate.", "electronic_dielectric_constant": 4.53, "static_dielectric_constant": 22.7, "mean_born_charges_e": {"O": -2.57, "Ta": 6.4, "Ti": 5.3}}, "run_times": ["r²SCAN+rVV10 relaxation, perturbation theory with a field and Allen–Feldman sums in our DFT code (100 atoms): 531 s on 16 vCPUs (AMD EPYC)."]}